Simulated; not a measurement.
{"formula": "TiTaPdAu", "space_group": "P4mm", "property": "Bader charges", "method": {"name": "r²SCAN, with Bader's analysis of the density", "program": "our DFT code", "known_error": "In our tests on over 100 crystals, our DFT code's and VASP's mean charges of an element differed by 0.01 e in the median, and by about 0.3 e at most, in perchlorates, where our DFT code's match a calculation with all the electrons."}, "notes": ["A Bader charge is not an oxidation state: in a salt it's usually smaller, and in an alloy it also counts how the atoms share the space.", "Our own script averages the atoms' charges, and gives any maximum of the density on a bond between two like atoms of a non-metal or metalloid to those atoms.", "Electrons between the atoms, as in an electride, count as an atom's unless the density has a maximum there.", "The values leave out spin–orbit coupling."], "values": {"mean_charges_e": {"Ti": 1.32, "Ta": 0.5, "Pd": -0.79, "Au": -1.03}, "mean_basin_volumes_Å3": {"Ti": 10.3, "Ta": 17.6, "Pd": 17.4, "Au": 20.7}}, "structure": {"cell": {"a": 3.285, "c": 6.121}, "sites": [["Ti", "1a", 0, 0, 0], ["Ta", "1b", 0.5, 0.5, 0.2779], ["Pd", "1a", 0, 0, 0.5035], ["Au", "1b", 0.5, 0.5, 0.7718]], "relaxed_in": "r²SCAN", "starting_structure": "a calculated one from the Alexandria database"}, "ground_state": {"method": "r²SCAN", "program": "our DFT code", "energy_above_hull_meV_per_atom": 45, "magnetic_order": "none"}, "run_times": {"this_property": ["Our DFT code, r²SCAN single point with Bader charges (4 atoms, 3,150 k-points): 28 s on 4 vCPUs (AMD EPYC)."]}}